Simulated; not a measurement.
{"formula": "WCl4", "space_group": "P-1", "property": "infrared spectrum", "method": {"name": "r²SCAN+U+rVV10 (U = 3 eV on W), from the harmonic vibrations at Γ and the Born charges, with those charges from Berry phases, and with the electronic permittivity in HSE06", "program": "dft", "known_error": "In our tests of r²SCAN on 200 measured infrared and Raman lines of 41 crystals, half of the frequencies were within 1.6% and nine in ten within 7%, soft ones worst, but no intensity was compared with a measurement; none of those tests was on a magnet."}, "notes": ["In our tests HSE06's electronic permittivity was 5% below the measured one in MnO, and 7 to 25% below PBEsol+U's in four oxides.", "By symmetry, the optical modes are 15Ag, seen in Raman spectra alone; and 12Au, seen in infrared spectra alone.", "Only a few kinds of bond are examined in naming a mode's motion, so it may also stretch others.", "The lines are at their harmonic, transverse frequencies. Stability away from Γ wasn't calculated. Intensities are areas, averaged over directions and for a mole of the formula as it's written. A relative one has the largest as 100, and is null where symmetry forbids the line. Only the main shares of the kinetic energy are given.", "The values leave out spin–orbit coupling.", "The remaining notes are on the crystal's structure and ground state.", "The magnetic orders were compared without spin–orbit coupling, which is strong on W, and can change which is lowest.", "r²SCAN+U+rVV10 can choose the wrong magnetic order, or give one to a crystal that really has none.", "With a U, an order of the d orbitals can distort a crystal far more than it really does."], "caution": "Some of these results are doubtful; see the notes after them.", "values": {"infrared_active_lines": 12, "strongest_line_cm-1": 354, "its_intensity_km_per_mol": 299, "total_intensity_km_per_mol": 726, "highest_polar_longitudinal_frequency_cm-1": 395, "lines": [{"frequency_cm-1": 42, "symmetry": "Ag", "relative_intensity": null, "raman_active": true, "kinetic_energy": "Cl 100%"}, {"frequency_cm-1": 61, "symmetry": "Ag", "relative_intensity": null, "raman_active": true, "kinetic_energy": "Cl 60%, W 40%"}, {"frequency_cm-1": 77, "symmetry": "Au", "relative_intensity": 0, "raman_active": false, "kinetic_energy": "Cl 100%"}, {"frequency_cm-1": 83, "symmetry": "Ag", "relative_intensity": null, "raman_active": true, "kinetic_energy": "W 74%, Cl 26%"}, {"frequency_cm-1": 100, "symmetry": "Au", "relative_intensity": 30, "raman_active": false, "kinetic_energy": "Cl 73%, W 27%"}, {"frequency_cm-1": 109, "symmetry": "Ag", "relative_intensity": null, "raman_active": true, "kinetic_energy": "Cl 59%, W 41%"}, {"frequency_cm-1": 113, "symmetry": "Au", "relative_intensity": 0, "raman_active": false, "kinetic_energy": "Cl 100%"}, {"frequency_cm-1": 114, "symmetry": "Ag", "relative_intensity": null, "raman_active": true, "kinetic_energy": "Cl 100%"}, {"frequency_cm-1": 116, "symmetry": "Ag", "relative_intensity": null, "raman_active": true, "kinetic_energy": "Cl 51%, W 49%"}, {"frequency_cm-1": 139, "symmetry": "Au", "relative_intensity": 4, "raman_active": false, "kinetic_energy": "Cl 82%, W 18%"}, {"frequency_cm-1": 147, "symmetry": "Ag", "relative_intensity": null, "raman_active": true, "kinetic_energy": "Cl 100%"}, {"frequency_cm-1": 167, "symmetry": "Ag", "relative_intensity": null, "raman_active": true, "kinetic_energy": "Cl 55%, W 45%"}, {"frequency_cm-1": 175, "symmetry": "Au", "relative_intensity": 1, "raman_active": false, "kinetic_energy": "Cl 82%, W 18%"}, {"frequency_cm-1": 186, "symmetry": "Ag", "relative_intensity": null, "raman_active": true, "kinetic_energy": "Cl 100%"}, {"frequency_cm-1": 194, "symmetry": "Au", "relative_intensity": 0, "raman_active": false, "kinetic_energy": "Cl 100%"}, {"frequency_cm-1": 247, "symmetry": "Ag", "relative_intensity": null, "raman_active": true, "kinetic_energy": "Cl 91%", "motion": "stretches W–Cl"}, {"frequency_cm-1": 248, "symmetry": "Au", "relative_intensity": 88, "raman_active": false, "kinetic_energy": "Cl 82%, W 18%", "motion": "stretches W–Cl"}, {"frequency_cm-1": 259, "symmetry": "Au", "relative_intensity": 0, "raman_active": false, "kinetic_energy": "Cl 99%", "motion": "stretches W–Cl"}, {"frequency_cm-1": 262, "symmetry": "Ag", "relative_intensity": null, "raman_active": true, "kinetic_energy": "Cl 100%", "motion": "stretches W–Cl"}, {"frequency_cm-1": 277, "symmetry": "Au", "relative_intensity": 0, "raman_active": false, "kinetic_energy": "Cl 99%", "motion": "stretches W–Cl"}, {"frequency_cm-1": 287, "symmetry": "Ag", "relative_intensity": null, "raman_active": true, "kinetic_energy": "Cl 100%", "motion": "stretches W–Cl"}, {"frequency_cm-1": 299, "symmetry": "Ag", "relative_intensity": null, "raman_active": true, "kinetic_energy": "Cl 85%", "motion": "stretches W–Cl"}, {"frequency_cm-1": 304, "symmetry": "Au", "relative_intensity": 18, "raman_active": false, "kinetic_energy": "Cl 77%, W 23%", "motion": "stretches W–Cl"}, {"frequency_cm-1": 345, "symmetry": "Ag", "relative_intensity": null, "raman_active": true, "kinetic_energy": "Cl 75%, W 25%", "motion": "stretches W–Cl"}, {"frequency_cm-1": 354, "symmetry": "Au", "relative_intensity": 100, "raman_active": false, "kinetic_energy": "Cl 75%, W 25%", "motion": "stretches W–Cl"}, {"frequency_cm-1": 363, "symmetry": "Au", "relative_intensity": 0, "raman_active": false, "kinetic_energy": "Cl 100%", "motion": "stretches W–Cl"}, {"frequency_cm-1": 364, "symmetry": "Ag", "relative_intensity": null, "raman_active": true, "kinetic_energy": "Cl 100%", "motion": "stretches W–Cl"}]}, "structure": {"cell": {"a": 6.724, "b": 6.839, "c": 6.901, "alpha": 104.88, "beta": 106.7, "gamma": 115.57}, "sites": [["W", "2i", 0.2459, 0.2465, 0.0004], ["Cl", "2i", 0.0221, 0.7996, 0.8192], ["Cl", "2i", 0.0363, 0.7713, 0.3012], ["Cl", "2i", 0.4701, 0.7349, 0.6989], ["Cl", "2i", 0.4792, 0.6938, 0.1745]], "relaxed_in": "r²SCAN+U+rVV10 (U = 3 eV on W)", "starting_structure": "a calculated one from the Materials Project"}, "ground_state": {"method": "r²SCAN+U+rVV10", "program": "dft", "energy_above_hull_meV_per_atom": 31, "magnetic_order": "antiferromagnetic"}, "notes_on_the_results": {"notes": ["The second strongest line, at 248 cm⁻¹, is 88% as strong as the strongest, so a small error could make them change places.", "The Born charges, as means over directions and each element's atoms, are 3.73 for W and −0.93 for Cl. A line's dipole needn't follow from the mean Born charges, since their principal values run from 2.01 to 5.07 for W and from −2.03 to −0.10 for Cl.", "The remaining notes are on the crystal's structure and ground state.", "The crystal's relaxation began in space group C2/m with 10 atoms in the primitive cell, and didn't keep that symmetry.", "Another structure of this formula, one built by analogy with a form of MoCl₄, in space group P2/c, lies 29 meV per atom below the crystal.", "A U works against bonds between atoms of Mo or W, and favours moments in their place. In this crystal, atoms of Mo or W have moments, and their polyhedra share edges or faces. Not all such neighbours really bond. But if these do, their moments, their couplings and the gap may be false, and a form with shorter bonds may be more stable.", "The gap in r²SCAN+U+rVV10 may be too narrow, but a U on Mo or W can also open a gap in a crystal that is really a metal."]}, "run_times": {"this_property": ["r²SCAN+U+rVV10 finite-difference Γ-point phonons with their ground state (20 atoms, 60 k-points, spin-polarised): 36 min on 16 vCPUs (Intel Xeon).", "r²SCAN+U+rVV10 single point with Berry-phase polarisation, 31 runs (20 atoms, 144 k-points, spin-polarised): 67 s to 4.2 min each on 16 vCPUs, summing to 80 min.", "HSE06 single point (20 atoms, 18 k-points, spin-polarised): 27 min on 16 vCPUs (Intel Xeon).", "HSE06 DFPT permittivity and Born charges with their ground state (20 atoms, 18 k-points, spin-polarised): 85 min on 32 vCPUs (Intel Xeon).", "Together these used 84 vCPU-hours."]}}